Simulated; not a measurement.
{"series": "surface segregation, as the dopant changes (crystal: Ge; face: (110); cover: Cl)", "what_changes": "the dopant", "about": "These values are gathered from the members' own records, and the series may have further members that aren't given here. A pair of members is compared in the methods that have both. The methods disagree on it if two put it in opposite orders, each by more than any stated margin, and it's otherwise too close to tell if one is within that margin. Signs are counted likewise. A percentage is null where the mean size is within the margin. Agreement between methods doesn't show that they're right.", "quantities": [{"quantity": "the segregation energy from a deep layer to the lowest site in the outermost layer of the atoms that it replaces, with any cover left in place, in eV", "methods_and_checks": ["Plane-wave PAW DFT on slabs in the DFT code, with no zero-point terms. The structures were relaxed with r²SCAN+rVV10, and any other method is a single point on those. This sort of step missed our check against measurements. Against 6 measured segregation enthalpies on Si(001) and Ge(001), r²SCAN+rVV10 was off by 0.29 eV on average (53% of their mean size), and too low in 4. On the same structures the error was 0.30 eV (53%) in HSE06-D3(BJ), 0.26 eV (47%) in rev-vdW-DF2, 0.28 eV (51%) in RPBE. Of 9 differences over 0.3 eV between those cases, r²SCAN+rVV10 had the right sign in 8, and was off by 0.39 eV (72%) on average. The references are all one laboratory's, from growth that may not have reached equilibrium, and no compound was checked. RPBE has no dispersion term, so can put a state that dispersion binds, as it does a large adsorbed molecule, far too high. The methods' agreement is therefore also counted without it. "], "members": [{"member": "Al", "note": "Its own record lists a doubt. The program warned of one of its states in HSE06-D3(BJ).", "r²SCAN+rVV10": -0.78, "HSE06-D3(BJ)": -0.6, "rev-vdW-DF2": -0.92, "RPBE": -0.8}, {"member": "As", "note": "Its own record lists a doubt.", "r²SCAN+rVV10": -0.2, "HSE06-D3(BJ)": -0.2, "rev-vdW-DF2": -0.15, "RPBE": -0.2}, {"member": "B", "r²SCAN+rVV10": -0.5, "HSE06-D3(BJ)": -0.52, "rev-vdW-DF2": -0.49, "RPBE": -0.54}, {"member": "Bi", "note": "On a finer k-mesh, r²SCAN+rVV10 gives -0.75 eV.", "r²SCAN+rVV10": -0.82, "HSE06-D3(BJ)": -0.7, "rev-vdW-DF2": -0.8, "RPBE": -0.87}, {"member": "C", "r²SCAN+rVV10": -0.63, "HSE06-D3(BJ)": -0.75, "rev-vdW-DF2": -0.54, "RPBE": -0.63, "ωB97M-V": -0.71}, {"member": "Ga", "note": "The program warned of one of its states in HSE06-D3(BJ).", "r²SCAN+rVV10": -0.12, "HSE06-D3(BJ)": 0.01, "rev-vdW-DF2": -0.23, "RPBE": -0.15}, {"member": "In", "note": "The program warned of one of its states in HSE06-D3(BJ).", "r²SCAN+rVV10": -0.38, "HSE06-D3(BJ)": -0.3, "rev-vdW-DF2": -0.45, "RPBE": -0.52}, {"member": "N", "note": "Other bonds changed too, so its value isn't this step's."}, {"member": "P", "note": "The program warned of one of its states in HSE06-D3(BJ).", "r²SCAN+rVV10": -0.37, "HSE06-D3(BJ)": -0.3, "rev-vdW-DF2": -0.37, "RPBE": -0.35}, {"member": "Pb", "r²SCAN+rVV10": -0.01, "HSE06-D3(BJ)": 0.15, "rev-vdW-DF2": -0.12, "RPBE": -0.14}, {"member": "S", "note": "Its own record lists a doubt.", "r²SCAN+rVV10": -0.67, "HSE06-D3(BJ)": -0.68, "rev-vdW-DF2": -0.67, "RPBE": -0.79}, {"member": "Sb", "note": "On a finer k-mesh, r²SCAN+rVV10 gives -0.51 eV. The program warned of one of its states in HSE06-D3(BJ).", "r²SCAN+rVV10": -0.58, "HSE06-D3(BJ)": -0.57, "rev-vdW-DF2": -0.42, "RPBE": -0.44}, {"member": "Se", "note": "Its own record lists a doubt.", "r²SCAN+rVV10": -0.9, "HSE06-D3(BJ)": -0.92, "rev-vdW-DF2": -0.9, "RPBE": -1.01}, {"member": "Si", "r²SCAN+rVV10": -0.44, "HSE06-D3(BJ)": -0.44, "rev-vdW-DF2": -0.42, "RPBE": -0.4, "ωB97M-V": -0.48}, {"member": "Sn", "r²SCAN+rVV10": -0.13, "HSE06-D3(BJ)": -0.04, "rev-vdW-DF2": -0.18, "RPBE": -0.18, "ωB97M-V": -0.06}, {"member": "Te", "note": "Its own record lists a doubt.", "r²SCAN+rVV10": -1.78, "HSE06-D3(BJ)": -1.83, "rev-vdW-DF2": -1.6, "RPBE": -1.67}], "agreement": {"margin": 0.03, "all methods but RPBE": {"on_each_member's_sign": {"agree": 13, "disagree": 1, "too_close_to_tell": 1}, "on_each_pair's_order": {"agree": 88, "disagree": 8, "too_close_to_tell": 9}}, "all methods": {"on_each_member's_sign": {"agree": 13, "disagree": 1, "too_close_to_tell": 1}, "on_each_pair's_order": {"agree": 86, "disagree": 10, "too_close_to_tell": 9}}, "HSE06-D3(BJ) against r²SCAN+rVV10": {"on_each_member's_sign": {"agree": 13, "disagree": 0, "too_close_to_tell": 2}, "on_each_pair's_order": {"agree": 97, "disagree": 4, "too_close_to_tell": 4}, "mean_difference": 0.0413, "mean_absolute_difference_as_percent_of_the_mean_size": 12.8, "mean_absolute_difference_in_changes_between_members_as_percent_of_their_mean_size": 21.3}, "rev-vdW-DF2 against r²SCAN+rVV10": {"on_each_member's_sign": {"agree": 14, "disagree": 0, "too_close_to_tell": 1}, "on_each_pair's_order": {"agree": 94, "disagree": 3, "too_close_to_tell": 8}, "mean_difference": 0.00333, "mean_absolute_difference_as_percent_of_the_mean_size": 12.2, "mean_absolute_difference_in_changes_between_members_as_percent_of_their_mean_size": 23.0}, "ωB97M-V against r²SCAN+rVV10": {"on_each_member's_sign": {"agree": 3, "disagree": 0}, "on_each_pair's_order": {"agree": 3, "disagree": 0}, "mean_difference": -0.0167, "mean_absolute_difference_as_percent_of_the_mean_size": 15.8, "mean_absolute_difference_in_changes_between_members_as_percent_of_their_mean_size": 30.0}, "RPBE against r²SCAN+rVV10": {"on_each_member's_sign": {"agree": 14, "disagree": 0, "too_close_to_tell": 1}, "on_each_pair's_order": {"agree": 96, "disagree": 3, "too_close_to_tell": 6}, "mean_difference": -0.0253, "mean_absolute_difference_as_percent_of_the_mean_size": 12.0, "mean_absolute_difference_in_changes_between_members_as_percent_of_their_mean_size": 20.5}}}, {"quantity": "the segregation energy from a deep layer to the lowest site in the second outermost layer of the atoms that it replaces, with any cover left in place, in eV", "methods_and_checks": ["Plane-wave PAW DFT on slabs in the DFT code, with no zero-point terms. The structures were relaxed with r²SCAN+rVV10, and any other method is a single point on those. This sort of step missed our check against measurements. Against 6 measured segregation enthalpies on Si(001) and Ge(001), r²SCAN+rVV10 was off by 0.29 eV on average (53% of their mean size), and too low in 4. On the same structures the error was 0.30 eV (53%) in HSE06-D3(BJ), 0.26 eV (47%) in rev-vdW-DF2, 0.28 eV (51%) in RPBE. Of 9 differences over 0.3 eV between those cases, r²SCAN+rVV10 had the right sign in 8, and was off by 0.39 eV (72%) on average. The references are all one laboratory's, from growth that may not have reached equilibrium, and no compound was checked. RPBE has no dispersion term, so can put a state that dispersion binds, as it does a large adsorbed molecule, far too high. The methods' agreement is therefore also counted without it. "], "members": [{"member": "Al", "note": "Its own record lists a doubt.", "r²SCAN+rVV10": -0.05, "HSE06-D3(BJ)": 0.07, "rev-vdW-DF2": -0.16, "RPBE": -0.07}, {"member": "As", "note": "Its own record lists a doubt. The program warned of one of its states in HSE06-D3(BJ).", "r²SCAN+rVV10": -0.06, "HSE06-D3(BJ)": 0.0, "rev-vdW-DF2": -0.16, "RPBE": -0.15}, {"member": "B", "r²SCAN+rVV10": -0.26, "HSE06-D3(BJ)": -0.29, "rev-vdW-DF2": -0.23, "RPBE": -0.25}, {"member": "Bi", "note": "On a finer k-mesh, r²SCAN+rVV10 gives -0.48 eV.", "r²SCAN+rVV10": -0.56, "HSE06-D3(BJ)": -0.5, "rev-vdW-DF2": -0.6, "RPBE": -0.64}, {"member": "C", "r²SCAN+rVV10": -0.68, "HSE06-D3(BJ)": -0.74, "rev-vdW-DF2": -0.6, "RPBE": -0.61, "ωB97M-V": -0.76}, {"member": "Ga", "r²SCAN+rVV10": -0.03, "HSE06-D3(BJ)": 0.08, "rev-vdW-DF2": -0.14, "RPBE": -0.06}, {"member": "In", "r²SCAN+rVV10": -0.07, "HSE06-D3(BJ)": -0.02, "rev-vdW-DF2": -0.13, "RPBE": -0.12}, {"member": "N", "note": "Its own record lists a doubt. The program warned of one of its states in HSE06-D3(BJ).", "r²SCAN+rVV10": -0.78, "HSE06-D3(BJ)": -0.84, "rev-vdW-DF2": -0.68, "RPBE": -0.64}, {"member": "P", "note": "The program warned of one of its states in HSE06-D3(BJ).", "r²SCAN+rVV10": -0.3, "HSE06-D3(BJ)": -0.14, "rev-vdW-DF2": -0.48, "RPBE": -0.41}, {"member": "Pb", "r²SCAN+rVV10": -0.14, "HSE06-D3(BJ)": -0.06, "rev-vdW-DF2": -0.22, "RPBE": -0.19, "ωB97M-V": -0.08}, {"member": "S", "note": "Its own record lists a doubt.", "r²SCAN+rVV10": -1.03, "HSE06-D3(BJ)": -1.12, "rev-vdW-DF2": -1.23, "RPBE": -1.34}, {"member": "Sb", "note": "On a finer k-mesh, r²SCAN+rVV10 gives -0.36 eV. The program warned of one of its states in HSE06-D3(BJ).", "r²SCAN+rVV10": -0.44, "HSE06-D3(BJ)": -0.45, "rev-vdW-DF2": -0.37, "RPBE": -0.39}, {"member": "Se", "note": "Its own record lists a doubt.", "r²SCAN+rVV10": -0.97, "HSE06-D3(BJ)": -1.04, "rev-vdW-DF2": -1.19, "RPBE": -1.28}, {"member": "Si", "r²SCAN+rVV10": -0.09, "HSE06-D3(BJ)": -0.01, "rev-vdW-DF2": -0.16, "RPBE": -0.07, "ωB97M-V": -0.07}, {"member": "Sn", "r²SCAN+rVV10": -0.06, "HSE06-D3(BJ)": -0.02, "rev-vdW-DF2": -0.11, "RPBE": -0.09, "ωB97M-V": -0.03}, {"member": "Te", "note": "Its own record lists a doubt.", "r²SCAN+rVV10": -1.42, "HSE06-D3(BJ)": -1.53, "rev-vdW-DF2": -1.53, "RPBE": -1.53}], "agreement": {"margin": 0.03, "all methods but RPBE": {"on_each_member's_sign": {"agree": 10, "disagree": 2, "too_close_to_tell": 4}, "on_each_pair's_order": {"agree": 100, "disagree": 3, "too_close_to_tell": 17}}, "all methods": {"on_each_member's_sign": {"agree": 10, "disagree": 2, "too_close_to_tell": 4}, "on_each_pair's_order": {"agree": 98, "disagree": 3, "too_close_to_tell": 19}}, "HSE06-D3(BJ) against r²SCAN+rVV10": {"on_each_member's_sign": {"agree": 10, "disagree": 1, "too_close_to_tell": 5}, "on_each_pair's_order": {"agree": 107, "disagree": 1, "too_close_to_tell": 12}, "mean_difference": 0.0206, "mean_absolute_difference_as_percent_of_the_mean_size": 17.1, "mean_absolute_difference_in_changes_between_members_as_percent_of_their_mean_size": 20.2}, "rev-vdW-DF2 against r²SCAN+rVV10": {"on_each_member's_sign": {"agree": 15, "disagree": 0, "too_close_to_tell": 1}, "on_each_pair's_order": {"agree": 102, "disagree": 1, "too_close_to_tell": 17}, "mean_difference": -0.0656, "mean_absolute_difference_as_percent_of_the_mean_size": 23.2, "mean_absolute_difference_in_changes_between_members_as_percent_of_their_mean_size": 23.2}, "ωB97M-V against r²SCAN+rVV10": {"on_each_member's_sign": {"agree": 3, "disagree": 0, "too_close_to_tell": 1}, "on_each_pair's_order": {"agree": 4, "disagree": 0, "too_close_to_tell": 2}, "mean_difference": 0.0075, "mean_absolute_difference_as_percent_of_the_mean_size": 19.6, "mean_absolute_difference_in_changes_between_members_as_percent_of_their_mean_size": 22.5}, "RPBE against r²SCAN+rVV10": {"on_each_member's_sign": {"agree": 15, "disagree": 0, "too_close_to_tell": 1}, "on_each_pair's_order": {"agree": 102, "disagree": 0, "too_close_to_tell": 18}, "mean_difference": -0.0563, "mean_absolute_difference_as_percent_of_the_mean_size": 21.3, "mean_absolute_difference_in_changes_between_members_as_percent_of_their_mean_size": 27.2}}}, {"quantity": "the segregation energy from a deep layer to a bare top site, whose covering atom goes to the gas as half a molecule, in eV", "methods_and_checks": ["Plane-wave PAW DFT on slabs in the DFT code, with no zero-point terms. The structures were relaxed with r²SCAN+rVV10, and any other method is a single point on those. This sort of step missed our check against measurements. Against 6 measured segregation enthalpies on Si(001) and Ge(001), r²SCAN+rVV10 was off by 0.29 eV on average (53% of their mean size), and too low in 4. On the same structures the error was 0.30 eV (53%) in HSE06-D3(BJ), 0.26 eV (47%) in rev-vdW-DF2, 0.28 eV (51%) in RPBE. Of 9 differences over 0.3 eV between those cases, r²SCAN+rVV10 had the right sign in 8, and was off by 0.39 eV (72%) on average. The references are all one laboratory's, from growth that may not have reached equilibrium, and no compound was checked. RPBE has no dispersion term, so can put a state that dispersion binds, as it does a large adsorbed molecule, far too high. The methods' agreement is therefore also counted without it. "], "members": [{"member": "Al", "note": "Its own record lists a doubt.", "r²SCAN+rVV10": 1.07, "HSE06-D3(BJ)": 0.95, "rev-vdW-DF2": 0.65, "RPBE": 0.31}, {"member": "As", "note": "Its own record lists a doubt.", "r²SCAN+rVV10": -0.14, "HSE06-D3(BJ)": -0.31, "rev-vdW-DF2": -0.06, "RPBE": -0.55}, {"member": "B", "r²SCAN+rVV10": 1.3, "HSE06-D3(BJ)": 1.09, "rev-vdW-DF2": 1.31, "RPBE": 0.65}, {"member": "Bi", "note": "On a finer k-mesh, r²SCAN+rVV10 gives -0.55 eV.", "r²SCAN+rVV10": -0.62, "HSE06-D3(BJ)": -0.71, "rev-vdW-DF2": -0.58, "RPBE": -0.98}, {"member": "Ga", "r²SCAN+rVV10": 1.2, "HSE06-D3(BJ)": 1.04, "rev-vdW-DF2": 0.98, "RPBE": 0.53}, {"member": "In", "r²SCAN+rVV10": 0.93, "HSE06-D3(BJ)": 0.76, "rev-vdW-DF2": 0.73, "RPBE": 0.28}, {"member": "N", "note": "Its own record lists a doubt.", "r²SCAN+rVV10": -0.81, "HSE06-D3(BJ)": -1.08, "rev-vdW-DF2": -0.64, "RPBE": -1.43}, {"member": "P", "note": "The program warned of one of its states in HSE06-D3(BJ).", "r²SCAN+rVV10": -0.18, "HSE06-D3(BJ)": -0.29, "rev-vdW-DF2": -0.15, "RPBE": -0.64}, {"member": "S", "note": "Its own record lists a doubt.", "r²SCAN+rVV10": -0.3, "HSE06-D3(BJ)": -0.52, "rev-vdW-DF2": -0.19, "RPBE": -0.79}, {"member": "Sb", "note": "On a finer k-mesh, r²SCAN+rVV10 gives -0.17 eV. The program warned of one of its states in HSE06-D3(BJ).", "r²SCAN+rVV10": -0.24, "HSE06-D3(BJ)": -0.4, "rev-vdW-DF2": -0.1, "RPBE": -0.47}, {"member": "Se", "note": "Its own record lists a doubt. The program warned of one of its states in HSE06-D3(BJ).", "r²SCAN+rVV10": -0.12, "HSE06-D3(BJ)": -0.13, "rev-vdW-DF2": -0.3, "RPBE": -0.89}, {"member": "Te", "note": "Its own record lists a doubt. The program warned of one of its states in HSE06-D3(BJ).", "r²SCAN+rVV10": -0.51, "HSE06-D3(BJ)": -0.51, "rev-vdW-DF2": -0.62, "RPBE": -1.12}], "agreement": {"margin": 0.03, "all methods but RPBE": {"on_each_member's_sign": {"agree": 12, "disagree": 0}, "on_each_pair's_order": {"agree": 56, "disagree": 7, "too_close_to_tell": 3}}, "all methods": {"on_each_member's_sign": {"agree": 12, "disagree": 0}, "on_each_pair's_order": {"agree": 55, "disagree": 8, "too_close_to_tell": 3}}, "HSE06-D3(BJ) against r²SCAN+rVV10": {"on_each_member's_sign": {"agree": 12, "disagree": 0}, "on_each_pair's_order": {"agree": 63, "disagree": 0, "too_close_to_tell": 3}, "mean_difference": -0.141, "mean_absolute_difference_as_percent_of_the_mean_size": 22.8, "mean_absolute_difference_in_changes_between_members_as_percent_of_their_mean_size": 10.8}, "rev-vdW-DF2 against r²SCAN+rVV10": {"on_each_member's_sign": {"agree": 12, "disagree": 0}, "on_each_pair's_order": {"agree": 58, "disagree": 6, "too_close_to_tell": 2}, "mean_difference": -0.0458, "mean_absolute_difference_as_percent_of_the_mean_size": 23.0, "mean_absolute_difference_in_changes_between_members_as_percent_of_their_mean_size": 23.9}, "RPBE against r²SCAN+rVV10": {"on_each_member's_sign": {"agree": 12, "disagree": 0}, "on_each_pair's_order": {"agree": 58, "disagree": 6, "too_close_to_tell": 2}, "mean_difference": -0.557, "mean_absolute_difference_as_percent_of_the_mean_size": 90.0, "mean_absolute_difference_in_changes_between_members_as_percent_of_their_mean_size": 22.4}}}]}